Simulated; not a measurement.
{"formula": "NiTe2O5", "space_group": "Pnma", "property": "orbital make-up of the electronic states", "method": {"name": "r²SCAN+U (U = 2.4 eV on Ni), with Löwdin's projections of the states", "program": "our DFT code", "known_error": "In our tests on eleven compounds of Cr to Ni, VASP's U, which acts on other orbitals than our DFT code's, gave the d states 1 to 9 points more of the valence edge, in one made the lowest empty state another band's, and moved the d states' centre up by up to 0.4 eV and the anion's p down by up to 0.6 in the five where those were compared, while another choice of orbitals often changes a share by 10 to 60% of itself."}, "notes": ["Our DFT code projects the states on free atoms' orbitals, made orthogonal by Löwdin's method, and our own script averages over energy, so counts and shares are approximate.", "A shell's centre is the mean energy of the middle 80% of its filled states, over all its element's atoms, and its marks are the means around their 10% and 90% points. Its count includes its share of the bonds, so a formally empty shell has one too.", "What a shell has below the lowest energy that is counted, as in the 2s bands of N, O and F, is left out, so its count can be short.", "Energies are from the valence-band top, and states are counted down to −12 eV, or −17 for Te 5s. A shell may have gaps between its marks, so its centre is a mean and needn't be a level. Weight in a distant band can pull a mark far out, and the centre too.", "The U lowers the filled states of the shell that it acts on and raises the empty ones, so these figures depend on its size.", "The shares of the highest filled and the lowest empty state are means over any states that are degenerate with them. Those within 0.3 eV can differ, since a flatter band nearby can outweigh that state.", "The rest of the states lies in shells that aren't named, such as most elements' outer s, or in no orbital, as between the atoms. Most metals' empty p shells aren't projected on, so their neighbours' counts and shares take in part of that weight.", "These states are calculated without spin–orbit coupling, which would split Te 5p.", "The remaining notes are on the crystal's structure and ground state.", "In our tests on oxides of divalent Mn or Ni, the gap in r²SCAN with a U was mostly too narrow, by up to 1.8 eV.", "r²SCAN+U can choose the wrong magnetic order, or give one to a crystal that really has none."], "structure": {"cell": {"a": 8.915, "b": 12.133, "c": 8.511}, "sites": [["Ni", "8d", 0.0184, 0.1228, 0.0152], ["Te", "4c", 0.107, 0.25, 0.7002], ["Te", "4c", 0.3363, 0.25, 0.1811], ["Te", "8d", 0.1485, 0.5128, 0.3381], ["O", "4c", 0.1243, 0.25, 0.1541], ["O", "4c", 0.4685, 0.25, 0.6309], ["O", "8d", 0.0091, 0.6286, 0.4021], ["O", "8d", 0.1162, 0.5137, 0.1198], ["O", "8d", 0.1534, 0.6302, 0.8218], ["O", "8d", 0.1906, 0.1129, 0.8533]], "relaxed_in": "r²SCAN+U (U = 2.4 eV on Ni)", "starting_structure": "a measured one from the Crystallography Open Database"}, "values": {"filled_shells": {"Ni 3d": {"electrons_per_atom": 8.2, "centre_eV": -2.68, "lower_mark_eV": -5.2, "upper_mark_eV": -1.0}, "Te 5s": {"electrons_per_atom": 1.4, "centre_eV": -8.26, "lower_mark_eV": -11.4, "upper_mark_eV": -1.0}, "Te 5p": {"electrons_per_atom": 1.9, "centre_eV": -4.54, "lower_mark_eV": -6.9, "upper_mark_eV": -1.1}, "O 2p": {"electrons_per_atom": 5.1, "centre_eV": -3.16, "lower_mark_eV": -6.7, "upper_mark_eV": -0.9}}, "shares_within_0.3_eV_of_the_valence_band_top_percent": {"O 2p": 64, "Te 5p": 12, "Te 5s": 11, "Ni 3d": 10, "the rest": 3}, "shares_within_0.3_eV_of_the_conduction_band_bottom_percent": {"Te 5p": 56, "O 2p": 14, "Ni 3d": 13, "Te 5s": 1, "the rest": 17}, "shares_of_the_highest_filled_state_percent": {"O 2p": 63, "Te 5p": 13, "Te 5s": 13, "Ni 3d": 9, "the rest": 3}, "shares_of_the_lowest_empty_state_percent": {"Te 5p": 60, "O 2p": 12, "Ni 3d": 11, "Te 5s": 1, "the rest": 17}}, "ground_state": {"method": "r²SCAN+U", "program": "our DFT code", "energy_above_hull_meV_per_atom": 8, "magnetic_order": "antiferromagnetic"}, "run_times": {"this_property": ["Our DFT code, r²SCAN+U single point with density of states (64 atoms, 3×3×3 k-mesh, 245-point k-mesh for the density of states, spin-polarised): 12 min on 16 vCPUs (AMD EPYC)."]}}